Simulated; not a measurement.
{"formula": "Rh2ZnSn", "space_group": "Fm-3m", "property": "relaxed structure and formation energy", "method": {"name": "r²SCAN", "program": "dft", "known_error": "On alloys and other crystals with few anions or none in our tests, it missed measured formation enthalpies by 0.05 eV per atom and volumes by 1.5% on average. Its competing phases and elements may have used one too. Put on one zero, their energies agreed within 0.13 meV per atom in nine of ten, but about one magnetic run in fifty ended in another state."}, "notes": ["A learned potential took the relaxation's first steps, and DFT finished it. No distortion of lower symmetry was looked for, except any that an order of spins or orbitals brings, so the crystal may be unstable against one.", "The values with spin–orbit coupling rest on a further run, with no atom moved. All the others leave it out.", "The hull is built from a list of measured and predicted phases of these elements, in the same method. Most of those were relaxed by a learned potential and then loosely by DFT, which in a few left the potential's cell as it was.", "In our tests the cohesive energies of 22 transition metals missed by 0.4 eV per atom on average, and a compound carries its elements' errors in proportion.", "The states at the Fermi level are averaged over about 0.1 eV.", "The formation energy is relative to fcc Rh, hcp Zn and grey Sn.", "Our list of phases has no other structure of this formula, so none was compared.", "The relaxed crystal is itself among the listed phases, one from the Materials Project.", "r²SCAN puts grey tin, the reference for Sn, about 0.1 eV per atom too far below white tin, the metal (against the real difference in Mehl et al., arXiv:2010.07168). So a metal's formation energy can be about 0.1 eV too high for each Sn atom, as our fit to measured intermetallics also finds, with a wide scatter. That changes its energy above the hull only where elemental Sn is a competing phase."], "structure": {"cell": {"a": 6.206}, "sites": [["Rh", "8c", 0.25, 0.25, 0.25], ["Zn", "4a", 0, 0, 0], ["Sn", "4b", 0.5, 0.5, 0.5]], "relaxed_in": "r²SCAN", "before_relaxation": {"source": "a calculated one from the Open Quantum Materials Database", "space_group": "Fm-3m", "cell": {"a": 6.273}, "sites": [["Rh", "8c", 0.25, 0.25, 0.25], ["Zn", "4a", 0, 0, 0], ["Sn", "4b", 0.5, 0.5, 0.5]]}}, "values": {"formation_energy_eV_per_atom": -0.52, "energy_above_hull_meV_per_atom": 10, "cohesive_energy_eV_per_atom": 4.42, "band_gap_eV": 0.0, "states_at_fermi_level_per_eV_per_atom": 0.53, "unenhanced_sommerfeld_coefficient_mJ_per_K2_per_mol_of_atoms": 1.26, "density_g_per_cm3": 10.84, "volume_Å3_per_atom": 14.94, "magnetic_order": "none", "formation_energy_with_spin_orbit_eV_per_atom": -0.516, "band_gap_with_spin_orbit_eV": 0.0, "states_at_fermi_level_with_spin_orbit_per_eV_per_atom": 0.52, "dimensions_of_bonding": 3, "is_polar": false, "nearest_neighbours_Å": {"Rh–Sn": 2.69, "Rh–Zn": 2.69}, "neighbours": {"Rh": "4 Sn at 2.69 Å, 4 Zn at 2.69 Å and 6 Rh at 3.10 Å", "Zn": "8 Rh at 2.69 Å and 6 Sn at 3.10 Å", "Sn": "8 Rh at 2.69 Å and 6 Zn at 3.10 Å"}, "lowest_mixture_of_other_formulas": [{"formula": "Rh3Zn2Sn", "space_group": "P-3m1", "share_of_atoms": 0.75, "formation_energy_eV_per_atom": -0.543, "structure_is_by_analogy": true}, {"formula": "RhSn", "space_group": "Pnma", "share_of_atoms": 0.25, "formation_energy_eV_per_atom": -0.488, "structure_is_by_analogy": true}], "energy_above_that_mixture_meV_per_atom": 10}, "notes_on_the_results": {"notes": ["The RhSn in the mixture lies 27 meV per atom below a measured form, which is in space group P2_13 (COD 1538742).", "No lower state came from starting with parallel spins."]}, "run_times": {"relaxation_and_ground_state": ["The learned potential PET-MAD, first guess at the structure, which DFT may not use (4 atoms): 11 s on 4 vCPUs (AMD EPYC).", "r²SCAN single point, 4 runs (4 atoms): from 5 s (8×8×8 k-mesh, light settings) to 7 s (8×8×8 k-mesh, spin-polarised, light settings) on 4 vCPUs (AMD EPYC), summing to 24 s.", "r²SCAN relaxation, 2 runs (4 atoms, 4 steps): 7 s (9×9×9 k-mesh) and 13 s (15×15×15 k-mesh) on 4 vCPUs (AMD EPYC).", "r²SCAN single point with band energies (4 atoms, 9×9×9 k-mesh, bands at 132 k-points): 10 s on 4 vCPUs (AMD EPYC).", "r²SCAN single point with density of states (4 atoms, 13×13×13 k-mesh): 7 s on 4 vCPUs (AMD EPYC).", "r²SCAN+SOC single point with density of states (4 atoms, 13×13×13 k-mesh): 9 s on 16 vCPUs (AMD EPYC).", "Together these used 7.2 vCPU-minutes."]}}